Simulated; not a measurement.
{"formula": "Mg2Ga6Sn", "space_group": "Imm2", "property": "Mössbauer parameters", "of": {"nucleus": "119Sn"}, "method": {"name": "r²SCAN", "program": "dft", "known_error": "In our tests its isomer shifts missed 27 measured ones by 0.12 mm/s on average, and its splittings were typically a quarter off, and too large for tin(II)."}, "notes": ["The parameters are for atoms at rest. Velocities are for the γ ray of 23.87 keV. The splitting has the sign of eQVzz, for the excited level's tabulated quadrupole moment Q of −132 mb (Stone, IAEA, INDC(NDS)-0833, 2021).", "The isomer shift is against CaSnO₃ or SnO₂, from the density at the nucleus by a straight line that is fitted to the measured shifts of 27 sites. How well it ranks similar crystals hasn't been tested.", "Spin–orbit coupling is left out, which can move the gradients at and beside Sn. In our tests it moved some heavy elements' by next to nothing, and Bi's in Bi₂Se₃ by over half.", "The remaining notes are on the crystal's structure and ground state.", "r²SCAN puts grey tin, the reference for Sn, about 0.1 eV per atom too far below white tin, the metal (against the real difference in Mehl et al., arXiv:2010.07168). So a metal's formation energy can be about 0.1 eV too high for each Sn atom, as our fit to measured intermetallics also finds, with a wide scatter. That changes its energy above the hull only where elemental Sn is a competing phase."], "structure": {"cell": {"a": 4.042, "b": 6.922, "c": 12.857}, "sites": [["Mg", "2a", 0, 0, 0], ["Mg", "2a", 0, 0, 0.2456], ["Ga", "4d", 0, 0.1882, 0.4344], ["Ga", "4d", 0, 0.1926, 0.8133], ["Ga", "4d", 0, 0.3091, 0.6212], ["Sn", "2b", 0, 0.5, 0.161]], "relaxed_in": "r²SCAN", "starting_structure": "a calculated one from the Alexandria database"}, "values": {"sites": {"Sn": {"isomer_shift_mm_per_s": 2.82, "quadrupole_splitting_mm_per_s": -0.31, "Vzz_1e21_V_per_m2": 3.71, "asymmetry": 0.14, "Vzz_axis": "along c"}}}, "ground_state": {"method": "r²SCAN", "program": "dft", "energy_above_hull_meV_per_atom": 82, "magnetic_order": "none"}, "notes_on_the_results": {"notes": ["At Sn, a coarser mesh of k-points changes the quadrupole splitting by 0.03 mm/s.", "By Löwdin's projections, Sn's valence shell holds 1.53 s and 2.07 p electrons, of which the p orbital along the axis of Vzz holds 0.67 electrons, and the two across it 0.70 each on average. These counts move charge from anions to cations, so they compare only between sites with like neighbours, and to about 0.03 electron. In our tests an imbalance of under 0.2 electron followed the gradient poorly. In a few test crystals an s electron was worth about +3.6 mm/s of shift, and a p electron −0.4."]}, "run_times": {"this_property": ["r²SCAN single point with electric field gradients, 2 runs (9 atoms): 17 s (1,080 k-points) and 26 s (2,304 k-points) on 16 vCPUs (AMD EPYC).", "r²SCAN single point (9 atoms, 480 k-points): 40 s on 4 vCPUs (AMD EPYC).", "Together these used 14 vCPU-minutes."]}}